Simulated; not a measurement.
{"material": "amorphous Sb₃₅Ge₂₅Se₄₀", "nominal_atomic_percent": {"Ge": 25.0, "Sb": 35.0, "Se": 40.0}, "how_its_cells_were_made": "A learned potential (a NEP) cooled 6 melts of about 100 atoms (starting temperature 1200 K) at 0.7 K/ps, under 0.3 GPa, and another, PET-MAD, annealed them. VASP, in r²SCAN+rVV10 without spin, then relaxed each glass's atoms and volume at 0 K. The melts were cooled under a load, which was chosen to bring six trial glasses near their measured densities. So fast a quench leaves more disorder than a real glass has, and the composition may really crystallise or unmix.", "cell": "Number 2 of 6. One cell's values scatter about the glass's.", "atoms_in_the_cell": {"Ge": 26, "Sb": 36, "Se": 41}, "structure": {"method": "A learned potential's quench, last relaxed in r²SCAN+rVV10 by our DFT code.", "cubic_cell_side_angstrom": 14.491, "positions_angstrom": {"Ge": [[1.74, 6.49, 8.4], [1.15, 5.6, 11.9], [7.95, 12.54, 8.06], [11.17, 0.21, 9.28], [4.24, 3.23, 11.51], [10.65, 11.3, 10.64], [3.41, 9.57, 1.26], [8.23, 2.33, 10.0], [10.5, 1.92, 10.89], [14.06, 9.95, 0.64], [3.28, 0.89, 3.33], [9.7, 12.15, 2.4], [9.16, 9.42, 9.93], [12.18, 13.73, 13.1], [2.28, 7.45, 0.87], [1.5, 9.36, 12.53], [6.87, 10.47, 1.6], [3.67, 3.93, 0.69], [8.54, 8.73, 2.09], [10.52, 5.61, 4.56], [6.84, 0.99, 6.17], [5.41, 12.9, 8.6], [7.52, 7.15, 3.61], [14.46, 11.18, 5.43], [10.73, 9.05, 3.16], [13.32, 13.46, 9.37]], "Sb": [[9.05, 4.08, 8.06], [2.33, 8.47, 6.61], [4.9, 9.57, 10.49], [12.35, 3.19, 13.57], [3.22, 10.58, 3.74], [7.14, 3.65, 5.94], [7.07, 2.31, 13.52], [6.23, 1.01, 8.8], [11.0, 6.86, 14.07], [5.5, 4.76, 13.38], [1.54, 4.23, 6.88], [5.73, 6.95, 7.86], [9.93, 6.04, 11.46], [3.02, 12.78, 11.75], [4.81, 3.52, 8.92], [4.14, 6.23, 5.59], [11.22, 9.9, 5.67], [9.04, 3.52, 3.76], [1.59, 3.0, 11.42], [1.0, 14.42, 7.77], [3.08, 7.22, 12.84], [5.06, 13.52, 0.64], [4.87, 2.92, 2.85], [1.26, 2.87, 14.37], [4.51, 14.13, 5.51], [14.31, 5.65, 5.0], [8.99, 13.87, 5.9], [5.57, 12.17, 3.17], [4.85, 9.65, 7.55], [10.63, 1.52, 7.04], [0.32, 3.56, 2.92], [6.73, 1.15, 1.68], [12.77, 0.06, 2.84], [12.0, 4.13, 10.82], [7.18, 4.75, 10.22], [14.16, 2.53, 8.29]], "Se": [[5.6, 12.09, 10.98], [1.89, 10.93, 14.38], [3.84, 6.37, 9.67], [1.92, 10.72, 10.58], [2.69, 14.39, 1.23], [13.63, 13.75, 0.49], [13.98, 14.14, 11.63], [10.2, 14.48, 2.45], [1.39, 11.36, 7.26], [13.69, 8.95, 5.36], [11.73, 6.76, 2.83], [0.29, 7.98, 1.97], [5.11, 1.09, 12.28], [13.73, 8.93, 12.82], [8.72, 11.17, 4.34], [10.4, 0.91, 13.13], [10.73, 7.67, 9.56], [7.55, 5.1, 2.38], [7.32, 8.66, 11.2], [8.18, 12.17, 0.53], [11.08, 11.61, 12.95], [12.12, 5.01, 6.24], [3.35, 1.42, 6.94], [2.78, 14.46, 9.87], [1.06, 12.0, 3.43], [8.64, 7.87, 14.34], [8.9, 7.1, 5.56], [12.41, 2.66, 2.53], [14.32, 5.19, 13.99], [12.31, 12.27, 5.42], [10.26, 4.39, 0.05], [3.23, 5.77, 2.2], [8.51, 10.19, 7.79], [9.3, 13.26, 10.03], [12.6, 11.16, 9.31], [0.1, 6.92, 10.16], [5.45, 8.11, 4.27], [13.14, 1.19, 6.24], [5.39, 9.6, 14.41], [1.14, 1.5, 4.26], [11.63, 10.85, 1.78]]}}, "density": {"method": "The volume that VASP's r²SCAN+rVV10 gave after the learned potential's quench.", "known_error": "It was about 4% under the measured density in 32 chalcogenide glasses and films.", "g_per_cm3": 5.19}, "thermal_conductivity": {"method": "Calculated by the harmonic theory of Allen and Feldman, in r²SCAN+rVV10 without spin, by our plane-wave PAW DFT code. That relaxed the cell's atoms again at its volume, to 0.003 eV/Å, and found its force constants by perturbation theory, at 300 eV and Γ. They were interpolated to 4×4×4 wavevectors, with the long-ranged forces of the Born charges. A mode's diffusivity sums its couplings to the others by the heat flux, and we gave that sum's delta function a Gaussian's standard deviation of 0.36 meV, which is four spacings of the lower half of the modes. The modes have Bose–Einstein statistics, and the structure is frozen at every temperature. Anharmonicity, the long free paths of sound waves, any electrons' heat and a film's interfaces are left out.", "known_error": "It usually reads low, and it failed its check on changes. For about 35 chalcogenide glasses and films at room temperature, it gave a median of about 0.75 of the measured value, and 0.6 to 1.15 for eight in ten. Most bulk selenides read about 0.7, as did Ge₂Sb₂Te₅, the best-measured film, while one laboratory's films and two Te-rich glasses mostly read high. It followed the changes among bulk Ge–Ga–Se glasses, but among like tellurides it did worse than assuming none. Other temperatures are unchecked, and many such glasses soften or crystallise below 600 K.", "at_300_k_w_per_m_k": 0.153, "along_x_y_and_z_at_300_k_w_per_m_k": [0.166, 0.153, 0.14], "by_temperature_w_per_m_k": {"100 K": 0.141, "150 K": 0.148, "200 K": 0.151, "250 K": 0.152, "300 K": 0.153, "400 K": 0.154, "500 K": 0.154, "600 K": 0.154}}, "dielectric_response": {"method": "Perturbation theory in r²SCAN+rVV10 by our DFT code, on one shifted k-point, with the ions' part from the harmonic modes at Γ. One soft mode can dominate that part in a cell.", "known_error": "These weren't checked against measurements, and defect levels in a quenched cell's gap can inflate them. In 99 chalcogenide cells the electronic constant was a median 6% above that of a method in VASP, and the static one 9%. In this cell, the program warned that the k-points may be too few for this response.", "electronic_dielectric_constant": 14.1, "static_dielectric_constant": 23.4, "mean_born_charges_e": {"Ge": 1.73, "Sb": 1.08, "Se": -2.05}}, "run_times": ["r²SCAN+rVV10 relaxation, perturbation theory with a field and Allen–Feldman sums in our DFT code (103 atoms): 1,074 s on 16 vCPUs (AMD EPYC)."]}